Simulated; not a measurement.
{"series": "Wet etching by HF, with 4 further water molecules: M(OH)₂(H₂O)–AsH₂", "what_changes": "the element M", "about": "These values are gathered from the members' own records, and the series may have further members that aren't given here. A pair of members is compared in the methods that have both. The methods disagree on it if two put it in opposite orders, each by more than any stated margin, and it's otherwise too close to tell if one is within that margin. Signs are counted likewise. A percentage is null where the mean size is within the margin. Agreement between methods doesn't show that they're right.", "quantities": [{"quantity": "the free-energy barrier at 25 °C, in kJ/mol, as the largest rise from the separate reactants, their complex or an intermediate", "methods_and_checks": ["Each cluster is a free molecule, whose name gives the bond that breaks after a dash, or as atoms 1 and 2 of its SMILES, and one step's rate isn't a film's etch rate. The functionals' values are def2-TZVPD single points by PySCF 2.15.1, in SMD water unless another continuum is named, on B3LYP-D4's structures, which a learned potential proposed, and with B3LYP-D4's vibrations. Any CCSD(T) is Psi4 1.11's DLPNO, with MP2's correction to the basis limit and ωB97M-V's solvation. The separate reactants are the cluster alone, and the etchant with its waters, each at 1 mol/L but for water, which is pure. Every method's barrier is along the path whose top is the lowest found by ωB97M-V, though it may start from a minimum beside that path, and every method's highest free energy is on that same path, which needn't be the lowest by the other methods. These calculations missed their check against measurements. ωB97M-V's barriers are 13 kJ/mol (17%) off on average for molecules in water, and order 49 of 53 clearly different pairs rightly, but its differences are about as far off as the measured ones are large. Against films' etch rates it's 27 kJ/mol (30%) off for Si, Ge and their compounds, and 44 (54%) too low for metals' oxides. It orders only 24 of 35 clear pairs of films rightly, and wrongly makes nitride faster than silica in dilute HF, and Ge slower than Si in H₂O₂.", "A metal starts with at most four neighbours here, fewer than it has in many solids, and so may react far more easily than its film. Its levels include its uptake of water, which is taken to be fast, so they aren't like for like with a nonmetal's. It can take up only the case's own few waters, which it shares with any second metal, so it may still have too few."], "members": [{"member": "Ga(OH)₂(H₂O)–AsH₂", "note": "Binding first.", "ωB97M-V": 81.5, "PBE0-D3(BJ)": 70.6, "r²SCAN-D4": 69.6, "LC-ωPBE-D3(BJ)": 64.1, "ωB97M-V in C-PCM": 91.4}, {"member": "In(OH)₂(H₂O)–AsH₂", "note": "Binding first.", "ωB97M-V": 100.5, "PBE0-D3(BJ)": 98.9, "r²SCAN-D4": 88.1, "LC-ωPBE-D3(BJ)": 86.4, "ωB97M-V in C-PCM": 106.8}], "agreement": {"margin": 4.0, "all methods": {"on_each_member's_sign": {"agree": 2, "disagree": 0}, "on_each_pair's_order": {"agree": 1, "disagree": 0}}, "PBE0-D3(BJ) against ωB97M-V": {"on_each_member's_sign": {"agree": 2, "disagree": 0}, "on_each_pair's_order": {"agree": 1, "disagree": 0}, "mean_difference": -6.25, "mean_absolute_difference_as_percent_of_the_mean_size": 6.9, "mean_absolute_difference_in_changes_between_members_as_percent_of_their_mean_size": 48.9}, "r²SCAN-D4 against ωB97M-V": {"on_each_member's_sign": {"agree": 2, "disagree": 0}, "on_each_pair's_order": {"agree": 1, "disagree": 0}, "mean_difference": -12.2, "mean_absolute_difference_as_percent_of_the_mean_size": 13.4, "mean_absolute_difference_in_changes_between_members_as_percent_of_their_mean_size": 2.6}, "LC-ωPBE-D3(BJ) against ωB97M-V": {"on_each_member's_sign": {"agree": 2, "disagree": 0}, "on_each_pair's_order": {"agree": 1, "disagree": 0}, "mean_difference": -15.8, "mean_absolute_difference_as_percent_of_the_mean_size": 17.3, "mean_absolute_difference_in_changes_between_members_as_percent_of_their_mean_size": 17.4}, "ωB97M-V in C-PCM against ωB97M-V": {"on_each_member's_sign": {"agree": 2, "disagree": 0}, "on_each_pair's_order": {"agree": 1, "disagree": 0}, "mean_difference": 8.1, "mean_absolute_difference_as_percent_of_the_mean_size": 8.9, "mean_absolute_difference_in_changes_between_members_as_percent_of_their_mean_size": 18.9}}}, {"quantity": "the path's highest free energy above the separate reactants at 25 °C, in kJ/mol", "methods_and_checks": ["Each cluster is a free molecule, whose name gives the bond that breaks after a dash, or as atoms 1 and 2 of its SMILES, and one step's rate isn't a film's etch rate. The functionals' values are def2-TZVPD single points by PySCF 2.15.1, in SMD water unless another continuum is named, on B3LYP-D4's structures, which a learned potential proposed, and with B3LYP-D4's vibrations. Any CCSD(T) is Psi4 1.11's DLPNO, with MP2's correction to the basis limit and ωB97M-V's solvation. The separate reactants are the cluster alone, and the etchant with its waters, each at 1 mol/L but for water, which is pure. Every method's barrier is along the path whose top is the lowest found by ωB97M-V, though it may start from a minimum beside that path, and every method's highest free energy is on that same path, which needn't be the lowest by the other methods. These calculations missed their check against measurements. ωB97M-V's barriers are 13 kJ/mol (17%) off on average for molecules in water, and order 49 of 53 clearly different pairs rightly, but its differences are about as far off as the measured ones are large. Against films' etch rates it's 27 kJ/mol (30%) off for Si, Ge and their compounds, and 44 (54%) too low for metals' oxides. It orders only 24 of 35 clear pairs of films rightly, and wrongly makes nitride faster than silica in dilute HF, and Ge slower than Si in H₂O₂.", "A metal starts with at most four neighbours here, fewer than it has in many solids, and so may react far more easily than its film. Its levels include its uptake of water, which is taken to be fast, so they aren't like for like with a nonmetal's. It can take up only the case's own few waters, which it shares with any second metal, so it may still have too few."], "members": [{"member": "Ga(OH)₂(H₂O)–AsH₂", "ωB97M-V": 50.5, "PBE0-D3(BJ)": 35.4, "r²SCAN-D4": 30.9, "LC-ωPBE-D3(BJ)": 35.9, "ωB97M-V in C-PCM": 53.4}, {"member": "In(OH)₂(H₂O)–AsH₂", "ωB97M-V": 62.3, "PBE0-D3(BJ)": 55.8, "r²SCAN-D4": 42.8, "LC-ωPBE-D3(BJ)": 49.7, "ωB97M-V in C-PCM": 60.5}], "agreement": {"margin": 4.0, "all methods": {"on_each_member's_sign": {"agree": 2, "disagree": 0}, "on_each_pair's_order": {"agree": 1, "disagree": 0}}, "PBE0-D3(BJ) against ωB97M-V": {"on_each_member's_sign": {"agree": 2, "disagree": 0}, "on_each_pair's_order": {"agree": 1, "disagree": 0}, "mean_difference": -10.8, "mean_absolute_difference_as_percent_of_the_mean_size": 19.1, "mean_absolute_difference_in_changes_between_members_as_percent_of_their_mean_size": 72.9}, "r²SCAN-D4 against ωB97M-V": {"on_each_member's_sign": {"agree": 2, "disagree": 0}, "on_each_pair's_order": {"agree": 1, "disagree": 0}, "mean_difference": -19.6, "mean_absolute_difference_as_percent_of_the_mean_size": 34.7, "mean_absolute_difference_in_changes_between_members_as_percent_of_their_mean_size": 0.8}, "LC-ωPBE-D3(BJ) against ωB97M-V": {"on_each_member's_sign": {"agree": 2, "disagree": 0}, "on_each_pair's_order": {"agree": 1, "disagree": 0}, "mean_difference": -13.6, "mean_absolute_difference_as_percent_of_the_mean_size": 24.1, "mean_absolute_difference_in_changes_between_members_as_percent_of_their_mean_size": 16.9}, "ωB97M-V in C-PCM against ωB97M-V": {"on_each_member's_sign": {"agree": 2, "disagree": 0}, "on_each_pair's_order": {"agree": 1, "disagree": 0}, "mean_difference": 0.55, "mean_absolute_difference_as_percent_of_the_mean_size": 4.2, "mean_absolute_difference_in_changes_between_members_as_percent_of_their_mean_size": 39.8}}}, {"quantity": "the free energy of the whole reaction with the neutral reagent, between separate molecules with no explicit water at 25 °C, in kJ/mol", "methods_and_checks": ["Each cluster is a free molecule, whose name gives the bond that breaks after a dash, or as atoms 1 and 2 of its SMILES, and one step's rate isn't a film's etch rate. The functionals' values are def2-TZVPD single points by PySCF 2.15.1, in SMD water unless another continuum is named, on B3LYP-D4's structures, which a learned potential proposed, and with B3LYP-D4's vibrations. Any CCSD(T) is Psi4 1.11's DLPNO, with MP2's correction to the basis limit and ωB97M-V's solvation. The separate reactants are the cluster alone, and the etchant with its waters, each at 1 mol/L but for water, which is pure.", "Against eight measured equilibria, ωB97M-V's net reactions are 28 kJ/mol (109%) too favourable for the four in which HF replaces a borate's OH, and 6 (47%) off on average for the rest.", "Against the NBS tables (Wagman et al., J. Phys. Chem. Ref. Data 11, Suppl. 2, 1982), ωB97M-V in SMD hydrates a lone HF 14 kJ/mol (43%) too weakly, and a water 4 kJ/mol (16%) too strongly, which by itself makes the side with HF too high."], "members": [{"member": "Ga(OH)₂(H₂O)–AsH₂", "ωB97M-V": -44.9, "PBE0-D3(BJ)": -34.4, "r²SCAN-D4": -46.0, "LC-ωPBE-D3(BJ)": -45.8, "CCSD(T)": -40.4, "ωB97M-V in C-PCM": -43.2}, {"member": "In(OH)₂(H₂O)–AsH₂", "ωB97M-V": -2.2, "PBE0-D3(BJ)": 9.6, "r²SCAN-D4": -1.9, "LC-ωPBE-D3(BJ)": -8.7, "CCSD(T)": 0.4, "ωB97M-V in C-PCM": 1.5}], "agreement": {"margin": 4.0, "all methods": {"on_each_member's_sign": {"agree": 1, "disagree": 1}, "on_each_pair's_order": {"agree": 1, "disagree": 0}}, "PBE0-D3(BJ) against ωB97M-V": {"on_each_member's_sign": {"agree": 1, "disagree": 0, "too_close_to_tell": 1}, "on_each_pair's_order": {"agree": 1, "disagree": 0}, "mean_difference": 11.2, "mean_absolute_difference_as_percent_of_the_mean_size": 47.3, "mean_absolute_difference_in_changes_between_members_as_percent_of_their_mean_size": 3.0}, "r²SCAN-D4 against ωB97M-V": {"on_each_member's_sign": {"agree": 1, "disagree": 0, "too_close_to_tell": 1}, "on_each_pair's_order": {"agree": 1, "disagree": 0}, "mean_difference": -0.4, "mean_absolute_difference_as_percent_of_the_mean_size": 3.0, "mean_absolute_difference_in_changes_between_members_as_percent_of_their_mean_size": 3.3}, "LC-ωPBE-D3(BJ) against ωB97M-V": {"on_each_member's_sign": {"agree": 1, "disagree": 0, "too_close_to_tell": 1}, "on_each_pair's_order": {"agree": 1, "disagree": 0}, "mean_difference": -3.7, "mean_absolute_difference_as_percent_of_the_mean_size": 15.7, "mean_absolute_difference_in_changes_between_members_as_percent_of_their_mean_size": 13.1}, "CCSD(T) against ωB97M-V": {"on_each_member's_sign": {"agree": 1, "disagree": 0, "too_close_to_tell": 1}, "on_each_pair's_order": {"agree": 1, "disagree": 0}, "mean_difference": 3.55, "mean_absolute_difference_as_percent_of_the_mean_size": 15.1, "mean_absolute_difference_in_changes_between_members_as_percent_of_their_mean_size": 4.4}, "ωB97M-V in C-PCM against ωB97M-V": {"on_each_member's_sign": {"agree": 1, "disagree": 0, "too_close_to_tell": 1}, "on_each_pair's_order": {"agree": 1, "disagree": 0}, "mean_difference": 2.7, "mean_absolute_difference_as_percent_of_the_mean_size": 11.5, "mean_absolute_difference_in_changes_between_members_as_percent_of_their_mean_size": 4.7}}}]}